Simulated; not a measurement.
{"formula": "TlCdSF", "space_group": "R-3m", "property": "refractive index and optical absorption", "method": {"name": "r²SCAN+rVV10 by independent particles, moved to HSE06's gap, without excitons, local fields, phonons or spin–orbit coupling", "program": "dft", "known_error": "In our tests on 54 crystals with direct gaps over 1.2 eV, it missed the refractive index measured below the gap by 3% on average, while Abbe numbers were about a quarter too high, and absorption near the edge was often only half the measured."}, "notes": ["Local fields would lower the index and the absorption most for light polarised perpendicular to its layers. In our tests on four layered semiconductors, that index less the one within the layers was 0.2 to 0.6 too high, so a large birefringence may be half the real one, and a small one many times too small or of the wrong sign. If p, d or f levels of Tl form a band edge, spin–orbit coupling mixes them, which can shrink the spread between polarisations.", "The onsets share the error of HSE06's gap. In our tests on 150 semiconductors to which it gave 1 to 4 eV, HSE06 missed the measured gap by 0.3 eV on average, and was up to about 1 eV too narrow in ionic ones.", "In our tests on five halides of Tl or Pb, HSE06's gap with the coupling was 0.4 to 1.0 eV narrower than the measured one.", "The remaining notes are on the crystal's structure and ground state.", "Without spin–orbit coupling, the gap in r²SCAN+rVV10 of a halide of Tl or Pb is typically about 10% too narrow."], "values": {"refractive_index_at_long_wavelengths": 2.19, "electronic_permittivity": 4.81, "refractive_index_at_589_nm": 2.33, "refractive_index_at_589_nm_by_polarisation": {"across c": 2.35, "along c": 2.31}, "birefringence_at_long_wavelengths": 0.062, "birefringence_at_589_nm": 0.038, "abbe_number": null, "onset_of_direct_absorption_at_1_per_μm_eV": 2.45, "onset_above_band_gap_eV": 0.09, "onset_of_direct_absorption_at_10_per_μm_eV": 3.69, "direct_absorption_at_589_nm_per_μm": 0, "efficiency_of_an_ideal_solar_cell_0.5_μm_thick_by_direct_absorption_percent": 12.3}, "structure": {"cell": {"a": 4.312, "c": 35.591}, "sites": [["Tl", "6c", 0, 0, 0.1226], ["Cd", "6c", 0, 0, 0.2988], ["S", "6c", 0, 0, 0.3768], ["F", "6c", 0, 0, 0.1911]], "relaxed_in": "r²SCAN+rVV10", "starting_structure": "a calculated one from the Open Quantum Materials Database"}, "ground_state": {"method": "r²SCAN+rVV10", "program": "dft", "energy_above_hull_meV_per_atom": 98, "magnetic_order": "none"}, "notes_on_the_results": {"notes": ["Every transition is moved up by 0.57 eV, which makes the least direct gap 2.36 eV, as in HSE06. That is also its band gap.", "The transition across r²SCAN+rVV10's least direct gap, at Γ, is allowed: its Kane energy 2|p|²/m is 1.45 eV, as a mean over polarisations (0.00 across c and 4.3 along c).", "Some polarisation reaches 1 per μm at 2.37 eV, and at 2.98 eV all of them do, a spread of 0.61 eV. By axis, it is first reached at 2.98 eV across c and 2.37 eV along c.", "Up to 9 eV, the mean ε₂, smoothed by 0.1 eV, has peaks of 7.4 at 6.0 eV, 7.3 at 6.5 eV and 6.1 at 7.8 eV.", "The mean index rises by 0.1404 from 656 to 486 nm, for an Abbe number of 9.5, which doesn't count, since the crystal absorbs at or near those wavelengths.", "Sunlight (AM1.5G) offers 8.0 mA/cm² above the band gap of 2.36 eV, of which a film 500 nm thick on a mirror, with no reflection at its front, absorbs 6.5. With only the radiative loss of a perfect absorber with that gap, a film's efficiency would be 12.3%."]}, "run_times": {"this_property": ["HSE06 single point with band energies (8 atoms, 64 k-points, bands at 6 k-points): 13 s on 16 vCPUs (AMD EPYC).", "r²SCAN+rVV10 single point with independent-particle optics (8 atoms, 100 k-points, 82 bands, k·p interpolation between the k-points): 21 s on 4 vCPUs (AMD EPYC).", "r²SCAN+rVV10 single point with independent-particle optics (8 atoms, 100 k-points, 1 k-point for the optics, 15 empty bands): 12 s on 4 vCPUs (AMD EPYC).", "Together these used 5.7 vCPU-minutes."]}}